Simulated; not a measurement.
{"formula": "AlTi7N8", "space_group": "Fm-3m", "property": "dilute substitutional solute", "of": {"solute": "P"}, "method": {"name": "r²SCAN supercell, relaxed in a fixed cell and corrected for its strain", "program": "dft", "known_error": "In pure non-magnetic metals, plain r²SCAN missed 22 measured heats of solution by 0.13 eV on average and up to 0.5, 32 changes of volume by 0.6 Å³ and up to 3.8, with transition metals' the worst, and 18 bindings with a vacancy by 0.07 eV and up to 0.2, and all three heats at saturation were 0.3 to 0.7 eV too high; no compound was checked."}, "notes": ["One atom of P took the place of one of N or Al or Ti in a supercell of 96 atoms that repeats every 10.3 Å, and the atoms were relaxed in the fixed cell. Each of five unlike sites was calculated.", "No site between the atoms was calculated. Each relaxation kept its starting symmetry, so a lower form with less would have been missed. Zero-point motion and the entropy of vibrations are left out.", "An element's sites are numbered in the order in which the structure lists them."], "values": {"replaces": "N", "site": ["N", "24e", 0.2422, 0, 0], "heat_of_solution_from_its_element_eV": 1.74, "chemical_potential_of_the_replaced_atom_for_that_heat_from_its_element_eV": -2.84, "replaces_at_saturation": "Al", "heat_of_solution_at_saturation_eV": 2.77, "change_of_volume_Å3_per_solute_atom": 11.9}, "structure": {"cell": {"a": 8.427}, "sites": [["Al", "4a", 0, 0, 0], ["Ti", "4b", 0.5, 0.5, 0.5], ["Ti", "24d", 0, 0.25, 0.25], ["N", "8c", 0.25, 0.25, 0.25], ["N", "24e", 0.2422, 0, 0]], "relaxed_in": "r²SCAN", "starting_structure": "an ordered model of a disordered alloy, made by putting other elements into a structure from the Materials Project or the Crystallography Open Database and relaxing it with the learned potential PET-OMat"}, "ground_state": {"method": "r²SCAN", "program": "dft", "energy_above_hull_meV_per_atom": 72, "magnetic_order": "none"}, "notes_on_the_results": {"notes": ["Its heat of solution on N2 is 1.74 eV, counted from black P (space group Cmce; measured enthalpies usually start from red P or else from white P, which lies higher). That is for the growth of the host that favours the solute most, with a chemical potential, counted from the element at 0 K, of −2.84 eV for N, in equilibrium with solid TiN from the Materials Project and solid AlTi₄N₃ from the Materials Project. It would be 1.86 eV on N1, 2.77 eV on Al, 3.46 eV on Ti2 and 4.17 eV on Ti1, in the growth that favours each. So those differences aren't site preferences. In a growth in which the host is poorest in N, the P prefers the site of N2 to that of Al by 2.84 eV. In a growth in which the host is poorest in Al, the P prefers the site of Al to that of Ti2 by 0.69 eV. In a growth in which the host is poorest in Ti, the P prefers the site of Al to that of Ti2 by 0.69 eV. At saturation the heat on Al is 2.77 eV, with chemical potentials, counted from the elements at 0 K, of 0.00 eV for P and −2.23 eV for Al, in equilibrium with N₂ gas at 1000 K and 1 bar, elemental P and solid TiN from the Materials Project. The higher that is, the less dissolves. The host lies 72 meV per atom above its competing phases, which set the chemical potentials. Its own atoms' are on average that much higher, and one element's may be several times that, which would shift the heats.", "Relaxing moves the nearest atoms: 1 Al by 0.18 Å outwards; 5 Ti by 0.16 Å outwards on average. By the cell's stress and the host's bulk modulus, each atom of P would swell the crystal by 11.9 Å³, or 128% of a mean atom's volume. For the fixed cell's strain, 0.09 eV has been taken off its energy there. For so large a misfit, larger cells changed the heats by up to 0.2 eV in our tests. No moment was put on the solute."]}, "run_times": {"this_property": ["Choice of a supercell: 2 s on 16 vCPUs (AMD EPYC).", "r²SCAN single point, 3 runs (16 atoms, 1,152 k-points): 58 to 66 s each on 4 vCPUs (AMD EPYC), summing to 3.0 min.", "r²SCAN single point, 10 runs (96 atoms): from 62 s (3×3×3 k-mesh, spin-polarised) to 5.6 min (192 k-points) on 16 vCPUs (AMD EPYC), summing to 29 min.", "r²SCAN relaxation in a fixed cell, 10 runs (96 atoms, 3×3×3 k-mesh): from 46 s (4 steps) to 2.3 min (7 steps) on 16 vCPUs (AMD EPYC), summing to 14 min.", "Together these used 12 vCPU-hours.", "Its runs, timed or not, include those on the perfect crystal, but not any shared ones behind its elements' energies and its competing phases."]}}